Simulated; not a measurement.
{"formula": "K3Zn2F7", "space_group": "I4/mmm", "property": "point defect", "of": {"defect": "interstitial F"}, "method": {"name": "r²SCAN supercell at one k-point, searched from several starting structures in PBEsol, corrected for its size, and set against HSE06's band edges", "program": "VASP 6.6.1, with our DFT code for the band edges and the permittivity, and pydefect 0.10.1 for the correction"}, "notes": ["Charges from +1 to −1 were calculated, in a supercell of 108 atoms whose images lie 12.1 Å apart. There, at one mean-value k-point, away from Γ, VASP relaxed eleven defect structures with PBEsol, and then, with r²SCAN, the best at each charge that the defect held. A relaxation stops, often at its first step in the second functional, once it is predicted to gain under 4 meV more in the first or 8 meV in the second, and that gain is counted. One that runs out of steps may have up to 50 meV left. The size correction (after Kumagai and Oba) uses a static permittivity of 5.9 to 8.2 by axis.", "Only its likeliest places were calculated, so a lower one may have been missed. Only the nearest neighbours are listed, so longer bonds may be left out.", "The remaining notes are on the crystal's structure and ground state.", "The gap of a halide in r²SCAN is typically 25 to 35% too narrow, by our tests."], "caution": "Some of these results are doubtful; see the notes after them.", "structure": {"cell": {"a": 4.05, "c": 21.085}, "sites": [["K", "2a", 0, 0, 0], ["K", "4e", 0, 0, 0.1844], ["Zn", "4e", 0, 0, 0.4035], ["F", "2b", 0, 0, 0.5], ["F", "4e", 0, 0, 0.3083], ["F", "8g", 0, 0.5, 0.0949]], "relaxed_in": "r²SCAN", "starting_structure": "a measured one from the Crystallography Open Database"}, "values": {"stable_charges": null, "transition_levels": null, "formation_energy_with_fermi_level_at_valence_band_top_eV": null, "formation_energy_with_fermi_level_in_mid_gap_eV": null}, "ground_state": {"method": "r²SCAN", "program": "our DFT code", "energy_above_hull_meV_per_atom": 0, "magnetic_order": "none"}, "notes_on_the_results": {"notes": ["The band edges are HSE06's, by our DFT code, 6.6 eV apart. Aligned by the mean electrostatic potential, HSE06's valence-band top lies 1.32 eV below r²SCAN's, and its conduction-band bottom 0.42 eV above r²SCAN's, whose gap is 4.89 eV with the supercell's settings. Unless it is said below, a deep level stays put while those edges move, so its depth changes by that edge's shift.", "The defect's levels aren't settled, since at a charge of +1 a run didn't finish or didn't settle.", "The study goes on without counting those runs of the defect, so none of the numbers below is settled. As the Fermi level rises through the gap, the defect's charge goes from 0 to −1. (0/−1) lies 2.71 eV above the valence-band top and 3.92 eV below the conduction-band bottom: its hole traps itself on a pair of F that were 2.75 Å apart. That comes from the closed shell's own orbital, counted from the band edge, which avoids the self-interaction that spreads such a carrier. This level moves with that edge, so HSE06's shift is no part of its depth. A missing state could only deepen the acceptor level.", "At a charge of −1, it has 4 K at 2.46 Å and 4 F at 2.75 Å. At a charge of 0 the defect has the trapped hole. It is shared by two F, which close from 2.75 to 2.00 Å and hold 67% and 28% of its orbital.", "Formation energy, not settled: −0.26 eV with the Fermi level in mid-gap (0.35 eV at the valence-band top and −3.57 eV at the conduction-band bottom), under the conditions of growth that favour the defect most, with a chemical potential, counted from the element at 0 K, of −1.09 eV for F, in equilibrium with F₂ gas at 1000 K and 1 bar. Under the conditions that favour it least, it costs 3.04 eV more. Where the energy is below zero, the defect would form until it had moved the Fermi level.", "At a charge of 0 the defect can capture an electron from the conduction-band bottom, which frees 3.92 eV. Its luminescence isn't settled, since its levels aren't, so these numbers are only for information. The atoms then move, by 4.5 amu^½ Å in mass-weighted distance, and give 2.31 eV to phonons, so the emission peaks at 1.61 eV. Of that relaxation, 0.53 eV is the correction for the cell's size, mostly for the ions' polarisation beyond it. The motion and its forces are only those within the cell. By the forces that set off that motion, the phonons' mean energy is 50 meV, and so the Huang–Rhys factor is 46. That makes the band 0.80 eV wide at half its height in the cold, and 0.93 eV at 300 K. The two states' parabolas cross 0.28 eV up, which is the classical barrier to capture without light. Any error in HSE06's gap passes into these energies.", "At a charge of +1 at least one starting structure didn't settle, or rearranged the whole cell, and is left out.", "These further numbers aren't settled. A state at a charge of +1 isn't counted, since this method can't put a further, loosely held hole on the same footing as the trapped first one. If it is counted, then by r²SCAN's own states, at +1, 0 and −1, without the trapped one, (+1/0) lies 0.48 eV above the valence-band top."], "on_the_method": {"known_error": "This sort of defect wasn't checked systematically, but donors' levels deeper than 0.1 eV were 0.4 eV from measured ones on average, and anion vacancies' 0.6 eV; formation energies were 0.5 eV off for Schottky and Frenkel pairs, nearly all in halides, and a like calculation of neutral oxygen vacancies was 0.8 eV off."}}, "run_times": {"this_property": ["Our DFT code, r²SCAN single point (12 atoms, 64 k-points): 5 s on 4 vCPUs (Intel Xeon 6975P-C).", "Our DFT code, HSE06 single point with band energies (12 atoms, 49 k-points, bands at 2 k-points): 28 s on 16 vCPUs (AMD EPYC).", "Our DFT code, r²SCAN single point with band energies (12 atoms, 147 k-points, bands at 4 k-points): 5 s on 4 vCPUs (Intel Xeon 6975P-C).", "Our DFT code, r²SCAN DFPT Γ-point phonons, permittivity and Born charges with their ground state (12 atoms, 64 k-points, further k-points of its own for the field's response): 53 s on 4 vCPUs (Intel Xeon 6975P-C).", "pydefect, finite-size charge corrections, 17 runs: 2 to 5 s each on 4 vCPUs, summing to 54 s.", "Its runs, timed or not, include those on the perfect crystal, and any on an element, but not those behind its hull of competing phases."]}}